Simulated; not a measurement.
{"formula": "AgGa2AsSe2", "space_group": "I-4m2", "property": "point defect", "of": {"defect": "Gd on Ag's site"}, "method": {"name": "HSE06 supercell at one k-point, with the atoms held where r²SCAN+rVV10 left them after a search in PBEsol, and corrected for its size, with the 4f electrons of Gd held in the core, as many as Gd³⁺ has", "program": "VASP 6.6.1, with our DFT code for the band gap and the permittivities, and pydefect 0.10.1 for the correction", "known_error": "This sort of defect wasn't checked systematically, but donors' levels deeper than 0.1 eV were 0.3 eV from measured ones on average, and anion vacancies' 0.5 eV; any level at which the 4f shell of Gd gains or loses an electron is missing, and so is any charge that needs one."}, "notes": ["Charges from +2 to 0 were calculated, in a supercell of 54 atoms whose images lie 11.9 Å apart. There, at one mean-value k-point, away from Γ, VASP relaxed twelve defect structures with PBEsol, and then, with r²SCAN+rVV10, the best at each charge that the defect held. A relaxation stops, often at its first step in the second functional, once it is predicted to gain under 4 meV more in the first or 8 meV in the second, and that gain is counted. One that runs out of steps may have up to 50 meV left. The size correction (after Kumagai and Oba) uses a static permittivity of 9.8 to 11.4 by axis, from our DFT code's perturbation theory with r²SCAN. That functional gives this crystal a direct gap of only 0.40 eV, so the permittivity is a rough one, from a coarse k-mesh that avoids the points of high symmetry.", "Only the nearest neighbours are listed, so longer bonds may be left out.", "A shallow level's depth isn't the hybrid's own, since the model takes its mass and permittivity from the study in r²SCAN.", "The remaining notes are on the crystal's structure and ground state.", "r²SCAN+rVV10 puts Cu's and Ag's filled d levels too high, so such a compound's gap is typically 0.6 to 1.1 eV too narrow, and can close."], "caution": "Some of these results are doubtful; see the notes after them.", "structure": {"cell": {"a": 3.963, "c": 18.236}, "sites": [["Ag", "2a", 0, 0, 0], ["Ga", "4e", 0, 0, 0.3273], ["As", "2c", 0, 0.5, 0.25], ["Se", "4f", 0, 0.5, 0.5946]], "relaxed_in": "r²SCAN+rVV10", "starting_structure": "a calculated one, made by putting other elements into a structure from the Materials Project or the Crystallography Open Database and relaxing it with the learned potential PET-OMat"}, "values": {"host_band_gap_eV": 0.92, "stable_charges": [2, 1, 0], "further_charges_may_be_stable": true, "transition_levels": [{"charges": "+2/+1", "above_valence_band_eV": 0.87, "below_conduction_band_eV": 0.04, "kind": "shallow donor"}, {"charges": "+1/0", "above_valence_band_eV": 0.9, "below_conduction_band_eV": 0.01, "kind": "shallow donor"}]}, "ground_state": {"method": "r²SCAN+rVV10", "program": "our DFT code", "energy_above_hull_meV_per_atom": 24, "magnetic_order": "none"}, "notes_on_the_results": {"notes": ["VASP then ran HSE06 on two of the defect's structures and on the perfect cell, with the atoms held. Those are the states that were stable in r²SCAN or might become so, and the hybrid hasn't tested any other charge. The valence-band top is the perfect cell's highest level, moved by r²SCAN's step from its k-point to the true top, and the gap of 0.9 eV is HSE06's by our DFT code.", "As the Fermi level rises through the gap, the defect's charge goes from +2 to +1, then 0. (+2/+1) is shallow: no deeper state of its electron was found, and a hydrogen-like model with a calculated band mass of 0.095 free-electron masses binds it by roughly 0.044 eV. (+1/0) is shallow: no deeper state of its electron was found, and a hydrogen-like model with a calculated band mass of 0.095 free-electron masses binds it by roughly 0.011 eV. No negative state was found to be stable in the gap.", "Counting from the valence-band top, the study from r²SCAN+rVV10's energies, in the same gap, has (+2/+1) shallow, about 0.044 eV from the conduction-band bottom by a hydrogen-like model; (+1/0) shallow, about 0.011 eV from the conduction-band bottom by a hydrogen-like model.", "At a charge of +2, it has 4 Se at 2.73 to 2.77 Å, where Ag had 4 Se at 2.63 Å, and lies 0.4 Å off the site.", "The 4f electrons of Gd are held in the core, so any band edge, level or trapping that they would bring is left out. No run was made at a negative charge, since the search stops where PBEsol shows no level of the defect's own for more electrons, so such a state isn't ruled out."]}, "run_times": {"this_property": ["Our DFT code, r²SCAN single point, 2 runs (6 atoms): 11 s (256 k-points) and 16 s (64 k-points) on 4 vCPUs.", "Our DFT code, r²SCAN single point with band energies, 4 runs (6 atoms): from 9 s (243 k-points, bands at 3 k-points) to 15 s (243 k-points, bands at 87 k-points) on 4 vCPUs, summing to 43 s.", "Our DFT code, HSE06 single point, 2 runs (6 atoms, 147 k-points): 32 to 40 s each on 16 vCPUs (AMD EPYC).", "Our DFT code, r²SCAN DFPT permittivity and Born charges with their ground state (6 atoms, 64 k-points): 4.3 min on 4 vCPUs (AMD EPYC).", "Our DFT code, r²SCAN DFPT Γ-point phonons with their ground state (6 atoms, 64 k-points): 12 min on 4 vCPUs (AMD EPYC).", "pydefect, finite-size charge corrections, 10 runs: 2 to 3 s each on 4 vCPUs (AMD EPYC), summing to 27 s.", "Its runs, timed or not, include those on the perfect crystal, and the semilocal search for the defect's structures."]}}